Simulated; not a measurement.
{"formula": "Tl3HfF7", "space_group": "R3m", "property": "orbital make-up of the electronic states", "method": {"name": "r²SCAN, with Löwdin's projections of the states", "program": "our DFT code", "known_error": "In our tests on 61 crystals, our DFT code and VASP agreed within 0.05 eV on a centre and 1 point on a share nine times in ten, but another choice of orbitals often changes a share by 10 to 60% of itself, and typically moves a centre by 0.1 eV, or by 0.3 for an early metal's d and 0.7 for a metal's p."}, "notes": ["Our DFT code projects the states on free atoms' orbitals, made orthogonal by Löwdin's method, and our own script averages over energy, so counts and shares are approximate.", "A shell's centre is the mean energy of the middle 80% of its filled states, over all its element's atoms, and its marks are the means around their 10% and 90% points. Its count includes its share of the bonds, so a formally empty shell has one too.", "What a shell has below the lowest energy that is counted, as in the 2s bands of N, O and F, is left out, so its count can be short.", "Energies are from the valence-band top, and states are counted down to −12 eV, or −17 for Tl 6s. A shell may have gaps between its marks, so its centre is a mean and needn't be a level. Weight in a distant band can pull a mark far out, and the centre too.", "The shares of the highest filled and the lowest empty state are means over any states that are degenerate with them. Those within 0.3 eV can differ, since a flatter band nearby can outweigh that state.", "The rest of the states lies in shells that aren't named, such as most elements' outer s, or in no orbital, as between the atoms. Most metals' empty p shells aren't projected on, so their neighbours' counts and shares take in part of that weight.", "These states are calculated without spin–orbit coupling, which would split Hf 5d and Tl 6p.", "The remaining notes are on the crystal's structure and ground state.", "The gap of a halide in r²SCAN is typically 25 to 35% too narrow, by our tests.", "With spin–orbit coupling a gap in r²SCAN is usually too narrow, so it needn't be nearer the real one than the gap without."], "values": {"filled_shells": {"Tl 6s": {"electrons_per_atom": 1.8, "centre_eV": -1.81, "lower_mark_eV": -4.5, "upper_mark_eV": -0.1}, "Tl 6p": {"electrons_per_atom": 0.5, "centre_eV": -2.9, "lower_mark_eV": -4.4, "upper_mark_eV": -0.9}, "Hf 5d": {"electrons_per_atom": 1.4, "centre_eV": -3.92, "lower_mark_eV": -4.5, "upper_mark_eV": -2.7}, "F 2p": {"electrons_per_atom": 5.6, "centre_eV": -2.75, "lower_mark_eV": -4.2, "upper_mark_eV": -1.4}}, "shares_within_0.3_eV_of_the_valence_band_top_percent": {"Tl 6s": 60, "F 2p": 36, "Tl 6p": 1, "Hf 5d": 1, "the rest": 1}, "shares_within_0.3_eV_of_the_conduction_band_bottom_percent": {"Tl 6p": 79, "F 2p": 8, "Tl 6s": 5, "Hf 5d": 3, "the rest": 6}, "shares_of_the_highest_filled_state_percent": {"Tl 6s": 66, "F 2p": 33, "the rest": 1}, "shares_of_the_lowest_empty_state_percent": {"Tl 6p": 79, "F 2p": 9, "Hf 5d": 3, "Tl 6s": 3, "the rest": 6}}, "structure": {"cell": {"a": 8.084, "c": 10.962}, "sites": [["Tl", "9b", 0.1565, 0.8435, 0], ["Hf", "3a", 0, 0, 0.6276], ["F", "3a", 0, 0, 0.4335], ["F", "9b", 0.113, 0.887, 0.7451], ["F", "9b", 0.1909, 0.8091, 0.2421]], "relaxed_in": "r²SCAN", "starting_structure": "a calculated one from the Alexandria database"}, "ground_state": {"method": "r²SCAN", "program": "our DFT code", "energy_above_hull_meV_per_atom": 2, "magnetic_order": "none"}, "run_times": {"this_property": ["Our DFT code, r²SCAN single point with density of states (11 atoms, 5×5×5 k-mesh, 10×10×10 k-mesh for the density of states): 29 s on 16 vCPUs (Intel Xeon)."]}}